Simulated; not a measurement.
{"formula": "AlSb", "space_group": "F-43m", "property": "a dopant's or impurity's charge states, levels and formation energy", "of": {"defect": "interstitial Ar"}, "series": ["Guests between the atoms in AlSb (F-43m)", "Ar between the atoms in different crystals"], "results": {"r²SCAN+rVV10": {"method": {"name": "r²SCAN+rVV10 supercell at one k-point, searched from several starting structures in PBEsol, corrected for its size, and set against HSE06's band edges, with the energies of the states that are stable or nearly so from a larger supercell of 128 atoms at four k-points", "program": "VASP 6.6.1 for the supercells and the alignment of the band edges, and our DFT code for the host's permittivities, gap in HSE06 and competing phases, with our own scripts for the search, the relaxations and the size correction", "known_error": "As it's run here, against 10 measured levels of interstitials (all in Si or Ge), this method was 0.08 eV off on average, or 7% of the gap (18% at worst), where guessing mid-gap is 27% off. Any that it didn't find in the gap (2) count as at its edge. That passed our mark. The tests of the method as it's run here weren't blind: the calculation, and our rules for which values count, were refined after results on those cases had been seen, though nothing was fitted to them. Formation energies were checked only for 8 interstitial 3d metals in Si, and were 0.43 eV (16%) from measured ones on average, and mostly too low.", "formation_energies": "They are VASP's, all lowered by 0.03 eV, which is our DFT code's difference from it on single points at a charge of 0, each with its own elements. That is because VASP's PAW files here are lighter."}, "values": {"host_band_gap_in_HSE06_eV": 1.76, "stable_charges": [0], "transition_levels": [], "formation_energy_with_fermi_level_at_valence_band_top_eV": {"0": 3.04}, "formation_energy_with_fermi_level_in_mid_gap_eV": 3.04, "growth_for_these_energies": {"favours_the_defect": "most", "chemical_potentials_from_elements_at_0_K_eV": {"Ar": 0.0}, "in_equilibrium_with": ["elemental Ar"]}}, "bader_charges": {"method": "Bader's partition of r²SCAN+rVV10's density in our DFT code, on VASP's structures and spins, in units of e. They are usually much smaller than formal charges.", "by_the_cell's_charge": {"0": {"guest": -0.22, "nearest_neighbours": [{"element": "Al", "count": 4, "mean_charge": 1.79, "in_the_perfect_crystal": 1.84}, {"element": "Sb", "count": 6, "mean_charge": -1.78, "in_the_perfect_crystal": -1.84}]}}}, "second_code": {"method": "Our DFT code repeated the stable states in r²SCAN+rVV10 as single points on VASP's structures and spins, with its own PAW files and its own energies of the elements. It then searched each for a lower electronic state, with the spin free and the atoms held. The structures, the band edges, any change in a larger supercell and any hydrogen-like estimate are taken from the first calculation, so those aren't checked.", "formation_energy_from_the_elements_in_mid_gap": {"VASP_eV": 3.07, "dft_eV": 3.04, "difference_as_percent": -0.9}, "search_by_charge": {"0": "It found no state more than 0.05 eV lower."}}}, "HSE06": {"method": {"name": "HSE06 supercell at one k-point, with the atoms relaxed from where r²SCAN+rVV10 left them after a search in PBEsol, and corrected for its size, with r²SCAN+rVV10's changes of energy in a larger supercell of 128 atoms at four k-points", "program": "Our DFT code, after the semilocal runs in VASP 6.6.1, with our own scripts for the search, the relaxations and the size correction", "known_error": "As it's run here, against 9 measured levels of interstitials (all in Si or Ge), this method was 0.13 eV off on average, or 12% of the gap (28% at worst), where guessing mid-gap is 26% off. Any that it didn't find in the gap (2) count as at its edge. That missed our pass mark, since it lacked over a fifth of the levels. It gave no value for 1 more. The tests of the method as it's run here weren't blind: the calculation, and our rules for which values count, were refined after results on those cases had been seen, though nothing was fitted to them."}, "values": {"host_band_gap_eV": 1.76, "stable_charges": [0], "transition_levels": []}}, "DD-RSH-CAM": {"method": {"name": "DD-RSH-CAM supercell at one k-point, with the atoms relaxed from where r²SCAN+rVV10 left them after a search in PBEsol, and corrected for its size, with r²SCAN+rVV10's changes of energy in a larger supercell of 128 atoms at four k-points", "program": "Our DFT code, after the semilocal runs in VASP 6.6.1, with our own scripts for the search, the relaxations and the size correction", "known_error": "As it's run here, against 9 measured levels of interstitials (all in Si or Ge), this method was 0.23 eV off on average, or 20% of the gap (54% at worst), and mostly too high, where guessing mid-gap is 26% off. Any that it didn't find in the gap (2) count as at its edge. That missed our pass mark, since it lacked over a fifth of the levels. It gave no value for 1 more. The tests of the method as it's run here weren't blind: the calculation, and our rules for which values count, were refined after results on those cases had been seen, though nothing was fitted to them."}, "values": {"host_band_gap_eV": 1.79, "stable_charges": [0], "transition_levels": []}}}, "agreement": "The functionals r²SCAN+rVV10, HSE06 and DD-RSH-CAM agree that this defect stays neutral, with no donor or acceptor level. These results aren't independent: the hybrids start from r²SCAN+rVV10's structures and spins, or from each other's, and try no other charge, and r²SCAN+rVV10 takes HSE06's band edges.", "formation_energy_from_the_elements_in_mid_gap": {"about": "The guest comes from its element at 0 K, and any atom that it replaces returns to its own, so no compound limits their chemical potentials. The Fermi level is in the middle of HSE06's gap, and each method has its own lowest charge there. The elements have r²SCAN's structures and magnetic orders in each method, but for weak moments and moves worth under 0.05 eV, and any change that r²SCAN found in a larger supercell is added in each. Unless it's noted otherwise, the r²SCAN and rev-vdW-DF2 values are VASP's, shifted by our DFT code's difference from it on single points in r²SCAN. The HSE06 value comes from the same code and supercells as its levels, with no dispersion forces. The rev-vdW-DF2 value comes from single points in VASP on r²SCAN's structures and spins, at each charge within 0.5 eV of the lowest in r²SCAN. HSE06's and rev-vdW-DF2's formation energies haven't been checked against measurements.", "r²SCAN+rVV10": {"program": "VASP, shifted towards our DFT code", "charge": 0, "energy_eV": 3.04}, "HSE06": {"program": "our DFT code", "charge": 0, "energy_eV": 3.28, "by_charge_with_fermi_level_at_valence_band_top_eV": {"0": 3.28}}, "rev-vdW-DF2": {"program": "VASP, shifted towards our DFT code", "charge": 0, "energy_eV": 2.87}, "agreement": {"on_the_sign": "they agree", "spread_eV": 0.41, "spread_as_percent_of_the_mean_size": 13}}, "explaining_quantities": {"about": "These are for the first supercell, and the charges that came out stable, except those whose energy is only an estimate. Each functional relaxes from the last one's structure, and stops once it's predicted to gain under 8 meV more (16 in r²SCAN, after its first step), so distances may be a few hundredths of an Å off its own minimum, or still the last one's. One k-point can split bonds that should be equal, by as much as 6% for a soft centre in a narrow gap, and so a splitting of that size doesn't show a real distortion. A guest's move off its site may be false too. Orbitals are Kohn–Sham ones at the supercell's one k-point, which misses the band edges, and count from that functional's own valence-band top with no correction for the cell's charge, so they aren't transition levels. The nearest atoms needn't all be bonded.", "host_band_edges_on_r²SCAN+rVV10's_structure_with_the_mean_potentials_aligned": {"r²SCAN+rVV10": {"valence_band_top_eV": 0.0, "conduction_band_bottom_eV": 1.42}, "HSE06": {"valence_band_top_eV": -0.26, "conduction_band_bottom_eV": 1.49}}, "host_static_permittivity_in_r²SCAN_principal_values": [11.5, 11.5, 11.5], "r²SCAN+rVV10": {"moments_and_shares": "within VASP's atomic spheres", "by_charge": {"0": {"no_atom_moved_in_this_functional": true, "nearest_atoms_Å": {"Al": [2.77, 2.77, 2.78, 2.78], "Sb": [3.15, 3.15, 3.16, 3.16, 3.16, 3.16]}, "largest_move_of_a_host_atom_Å": 0.11, "the_cell's_moment_μB": 0, "highest_filled_orbital": {"eV": -0.09, "percent_on_the_guest": 0}, "lowest_empty_orbital": {"eV": 1.74, "percent_on_the_guest": 0}}}}, "HSE06": {"moments_and_shares": "Hirshfeld's and Voronoi's, in our DFT code", "by_charge": {"0": {"no_atom_moved_in_this_functional": true, "nearest_atoms_Å": {"Al": [2.77, 2.77, 2.78, 2.78], "Sb": [3.15, 3.15, 3.16, 3.16, 3.16, 3.16]}, "largest_move_of_a_host_atom_Å": 0.11, "the_cell's_moment_μB": 0, "highest_filled_orbital": {"eV": -0.14, "percent_on_the_guest": 0}, "lowest_empty_orbital": {"eV": 2.09, "percent_on_the_guest": 1}}}}, "DD-RSH-CAM": {"moments_and_shares": "Hirshfeld's and Voronoi's, in our DFT code", "by_charge": {"0": {"no_atom_moved_in_this_functional": true, "nearest_atoms_Å": {"Al": [2.77, 2.77, 2.78, 2.78], "Sb": [3.15, 3.15, 3.16, 3.16, 3.16, 3.16]}, "largest_move_of_a_host_atom_Å": 0.11, "the_cell's_moment_μB": 0, "highest_filled_orbital": {"eV": -0.13, "percent_on_the_guest": 0}, "lowest_empty_orbital": {"eV": 2.12, "percent_on_the_guest": 1}}}}}, "structure": {"host": {"relaxed_in": "r²SCAN+rVV10", "relaxed_by": "our DFT code", "cell": {"a": 6.158}, "sites": [["Al", "4a", 0, 0, 0], ["Sb", "4c", 0.25, 0.25, 0.25]], "starting_structure": "a measured one from the Crystallography Open Database"}, "defect_in_r²SCAN+rVV10": {"supercell_vectors_Å": [[9.237, 0.0, -9.237], [0.0, 9.237, -9.237], [9.237, 9.237, 0.0]], "the_16_nearest_atoms_from_the_guest_by_charge_Å": {"0": [["Al", -1.6, 1.6, -1.6], ["Al", 1.61, 1.59, 1.6], ["Al", -1.6, -1.61, 1.6], ["Al", 1.6, -1.61, -1.6], ["Sb", -3.15, -0.01, -0.01], ["Sb", 0.01, 3.15, 0.0], ["Sb", 0.0, -0.01, -3.16], ["Sb", 0.0, -3.16, 0.0], ["Sb", 3.16, -0.01, 0.0], ["Sb", 0.02, -0.01, 3.16], ["Al", -1.54, 4.63, 1.54], ["Al", -4.63, 1.53, 1.54], ["Al", -1.54, 1.53, 4.64], ["Al", 1.56, 4.62, -1.55], ["Al", -4.63, -1.57, -1.55], ["Al", 1.55, 1.53, -4.64]]}}}, "notes": {"on all the methods": ["Charges from +2 to −2 were calculated, in a supercell of 54 atoms whose images lie 13.1 Å apart. There, at one mean-value k-point, away from Γ, VASP relaxed 36 defect structures with PBEsol, and then, with r²SCAN+rVV10, the best at each charge that the defect held. A relaxation stops, often at its first step in the second functional, once it is predicted to gain under 4 meV more in the first or 8 meV in the second (16 after its first step), and that gain is counted. One that runs out of steps may have up to 50 meV left. The size correction (after Kumagai and Oba) uses a static permittivity of 11.5. Of the structures in PBEsol, 24 began from random places, at a charge of 0. An earlier best structure at each such charge was also relaxed further in PBEsol, towards a tolerance of 0.2 meV. Where PBEsol left other forms near the best there, the lowest few were relaxed in r²SCAN+rVV10 too. That stage found no clearly lower state that is counted.", "At a charge of 0, it has 4 Al at 2.77 Å and 6 Sb at 3.16 Å.", "Only its likeliest places and some random ones were calculated, so a lower one may have been missed.", "A guest that takes a host atom's site, and leaves that atom between the others, can count as this defect too, but the search often misses such forms. The values aren't compared with those of the two as separate defects, which may cost less.", "Only the nearest neighbours are listed, so longer bonds may be left out.", "Every value leaves out spin–orbit coupling, which in r²SCAN+rVV10 narrows the host's gap by 0.21 eV (14%).", "The host was relaxed with its symmetry kept. On a coarser k-mesh that both codes took, VASP's gap with the supercell's PAW files differs from our DFT code's in HSE06 by +0.052 eV (+3.0%), and in DD-RSH-CAM by +0.204 eV (+11.4%). The conduction-band bottom is set by our DFT code's gap, so depths below it from VASP's cells would change by as much against VASP's own.", "DD-RSH-CAM's share of exact exchange comes from the electronic permittivity in r²SCAN, and wasn't made self-consistent. Fitted to the screening in the random-phase approximation on r²SCAN's bands, its inverse range is 1.14 Å⁻¹.", "The search can still miss a lower structure. In 91 settled defects of a random sample, twelve further random starting structures at each charge that they held lowered the least energy at some Fermi level by over 0.1 eV in 11, in r²SCAN's first supercell. The median of those falls was 0.4 eV (17% of the gap), and the largest 1.9 eV. Counting unstable charges too, 27 of 424 states fell by over 0.1 eV. This record's search had one more round than was tested there, and how often that still misses a structure wasn't measured.", "To scale any error here, 0.1 eV is 5.7% of this crystal's gap in HSE06. The tests and other runs of ours that the methods' notes cite mostly used earlier builds of the programs."], "on r²SCAN+rVV10": ["Aligned by the mean electrostatic potential, HSE06's valence-band top lies 0.26 eV below r²SCAN+rVV10's, and its conduction-band bottom 0.07 eV above r²SCAN+rVV10's, whose gap is 1.42 eV with the supercell's settings. Unless it is said below, a deep level stays put while those edges move, so its depth changes by that edge's shift.", "With r²SCAN+rVV10, VASP also relaxed the states that are stable or nearly so in a larger supercell, of 128 atoms whose images lie 17.4 Å apart, and corrected them likewise. That changed their energies by −0.05 eV at 0. In that cell they and the perfect crystal were last relaxed with four k-points in place of one, which by itself changed their energies by up to 0.01 eV. The results include those changes, while the structures are the first cell's. Any other charge takes the change of the nearest one that was repeated. Counting from the valence-band top, the first cell alone gave no level in the gap.", "The defect is neutral at every Fermi level, with no level in the gap.", "The chemical potentials rest on energies at 0 K in r²SCAN+rVV10, by our DFT code, of the elements, the host and any competing phases, each relaxed within its symmetry and searched for lower magnetic states in small cells. Those phases were picked from lists of known and predicted crystals by earlier calculations and learned potentials' estimates, so one may have been missed. Unmeasured cells that seem to be only the host with a little of the guest weren't counted."], "on HSE06": ["Our DFT code then relaxed the perfect cell and one of the defect's structures in HSE06, on the same lattice but without dispersion forces. The perfect cell's atoms hardly moved. The valence-band top is the perfect cell's highest level, moved by HSE06's step from its k-point to the true top, and the gap of 1.8 eV is HSE06's by our DFT code.", "At each structure's end our DFT code searched for a lower electronic state, with the net spin free. The atoms were held in that search, so it can miss a state that is lower only once they have moved. For the states that count it found none more than 0.03 eV lower.", "With r²SCAN+rVV10, VASP also relaxed the states that are stable or nearly so in a larger supercell, of 128 atoms whose images lie 17.4 Å apart, and corrected them likewise. That changed their energies by −0.05 eV at 0. In that cell they and the perfect crystal were last relaxed with four k-points in place of one, which by itself changed their energies by up to 0.01 eV. HSE06 wasn't run in that cell, and its energies at those charges are given the same changes. Any other charge takes the change of the nearest one that was repeated.", "The defect is neutral at every Fermi level, with no level found in the gap. No positive state was found to be stable in the gap. No negative state was found to be stable in the gap.", "Counting from the valence-band top, the study from r²SCAN+rVV10's energies, in the same gap, has no level in the gap.", "The defect's own relaxation in HSE06 gained 0.00 eV at 0."], "on DD-RSH-CAM": ["Our DFT code then relaxed the perfect cell and one of the defect's structures in DD-RSH-CAM, on the same lattice but without dispersion forces. The perfect cell's atoms hardly moved. The valence-band top is the perfect cell's highest level, moved by DD-RSH-CAM's step from its k-point to the true top, and the gap of 1.8 eV is DD-RSH-CAM's by our DFT code. DD-RSH-CAM's share of exact exchange falls from 100% at short range to 10% at long range, which is the inverse of the crystal's electronic permittivity, and is half way between at 0.4 Å.", "At each structure's end our DFT code searched for a lower electronic state, with the net spin free. The atoms were held in that search, so it can miss a state that is lower only once they have moved. For the states that count it found none more than 0.03 eV lower.", "With r²SCAN+rVV10, VASP also relaxed the states that are stable or nearly so in a larger supercell, of 128 atoms whose images lie 17.4 Å apart, and corrected them likewise. That changed their energies by −0.05 eV at 0. In that cell they and the perfect crystal were last relaxed with four k-points in place of one, which by itself changed their energies by up to 0.01 eV. DD-RSH-CAM wasn't run in that cell, and its energies at those charges are given the same changes. Any other charge takes the change of the nearest one that was repeated.", "The defect is neutral at every Fermi level, with no level found in the gap. No positive state was found to be stable in the gap. No negative state was found to be stable in the gap.", "Counting from the valence-band top, the study from r²SCAN+rVV10's energies, in HSE06's gap of 1.8 eV, has no level in the gap.", "The defect's own relaxation in DD-RSH-CAM gained 0.00 eV at 0."]}, "run_times": ["HSE06 single point, with a search for lower states, in our DFT code (54 atoms): 14 s on one H200.", "HSE06 relaxation, with a search for lower states, in our DFT code (54 atoms): 13 s on one H200.", "HSE06 band edges of the host in our DFT code (2 atoms): 6 s on 16 vCPUs (AMD EPYC).", "HSE06 relaxation, with a search for lower states, in our DFT code (55 atoms): 251 s on 8 vCPUs (Intel Xeon).", "DD-RSH-CAM single point, with a search for lower states, in our DFT code (54 atoms): 16 s on one H200.", "DD-RSH-CAM relaxation, with a search for lower states, in our DFT code (54 atoms): 10 s on one H200.", "DD-RSH-CAM band edges of the host in our DFT code (2 atoms): 7 s on 16 vCPUs (AMD EPYC).", "DD-RSH-CAM relaxation, with a search for lower states, in our DFT code (55 atoms): 392 s on 8 vCPUs (Intel Xeon).", "HSE06 single point of a reference in our DFT code (1 atoms): 5 s on 8 vCPUs (AMD EPYC).", "r²SCAN+rVV10 single point, with a search for lower states, in our DFT code, 2 runs (54 to 55 atoms): 56 to 68 s each on 8 vCPUs (Intel Xeon).", "r²SCAN+rVV10 single point of a reference in our DFT code (1 atoms): 4 s on 8 vCPUs (AMD EPYC)."]}